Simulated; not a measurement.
{"formula": "Pt3Ag", "space_group": "R-3m", "property": "Bader charges", "method": {"name": "r²SCAN, with Bader's analysis of the density", "program": "our DFT code", "known_error": "In our tests on over 100 crystals, our DFT code's and VASP's mean charges of an element differed by 0.01 e in the median, and by about 0.3 e at most, in perchlorates, where our DFT code's match a calculation with all the electrons."}, "notes": ["Sites are numbered by element in the order of the structure's list, and are given only where an element's atoms differ by 0.05 e or more.", "A Bader charge is not an oxidation state: in a salt it's usually smaller, and in an alloy it also counts how the atoms share the space.", "Our own script averages the atoms' charges, and gives any maximum of the density on a bond between two like atoms of a non-metal or metalloid to those atoms.", "Electrons between the atoms, as in an electride, count as an atom's unless the density has a maximum there.", "The values leave out spin–orbit coupling."], "values": {"mean_charges_e": {"Pt": -0.07, "Ag": 0.21}, "charges_of_unlike_sites_e": {"Pt1": 0.02, "Pt2": -0.12}, "mean_basin_volumes_Å3": {"Pt": 16.0, "Ag": 14.6}}, "structure": {"cell": {"a": 2.769, "c": 28.272}, "sites": [["Pt", "3a", 0, 0, 0], ["Pt", "6c", 0, 0, 0.251], ["Ag", "3b", 0, 0, 0.5]], "relaxed_in": "r²SCAN", "starting_structure": "a calculated one from the Alexandria database"}, "ground_state": {"method": "r²SCAN", "program": "our DFT code", "energy_above_hull_meV_per_atom": 28, "magnetic_order": "none"}, "run_times": {"this_property": ["Our DFT code, r²SCAN single point with Bader charges (4 atoms, 3,456 k-points): 19 s on 4 vCPUs (AMD EPYC)."]}}